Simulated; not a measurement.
{"formula": "K2MgHfTe4", "space_group": "P2/m", "property": "relaxed structure and formation energy", "method": {"name": "r²SCAN+rVV10", "program": "dft"}, "notes": ["A learned potential took the relaxation's first steps, and DFT finished it. No distortion of lower symmetry was looked for, except any that an order of spins or orbitals brings, so the crystal may be unstable against one.", "The values with spin–orbit coupling rest on a further run, with no atom moved. All the others leave it out.", "The hull is built from a list of measured and predicted phases of these elements, in the same method. Most of those were relaxed by a learned potential and then loosely by DFT, which in a few left the potential's cell as it was.", "In our tests the cohesive energies of 22 transition metals missed by 0.4 eV per atom on average, and a compound carries its elements' errors in proportion.", "A label such as K1 counts that element's sites, in the structure's order.", "The formation energy is relative to bcc K, hcp Mg, hcp Hf and trigonal Te.", "Our list of phases has no other structure of this formula, so none was compared.", "Without spin–orbit coupling, a narrow gap in r²SCAN+rVV10 of a compound of Sb, Te, Hg or Tl can be too wide as well as too narrow.", "With spin–orbit coupling a gap in r²SCAN+rVV10 is usually too narrow, so it needn't be nearer the real one than the gap without."], "caution": "Some of these results are doubtful; see the notes after them.", "structure": {"cell": {"a": 7.467, "b": 4.255, "c": 8.416, "beta": 107.1}, "sites": [["K", "1a", 0, 0, 0], ["K", "1e", 0.5, 0.5, 0], ["Mg", "1f", 0, 0.5, 0.5], ["Hf", "1g", 0.5, 0, 0.5], ["Te", "2m", 0.2396, 0, 0.6964], ["Te", "2n", 0.2747, 0.5, 0.2983]], "relaxed_in": "r²SCAN+rVV10", "before_relaxation": {"source": "a calculated one from the Alexandria database", "space_group": "P2/m", "cell": {"a": 7.556, "b": 4.293, "c": 8.537, "beta": 107.11}, "sites": [["K", "1a", 0, 0, 0], ["K", "1e", 0.5, 0.5, 0], ["Mg", "1f", 0, 0.5, 0.5], ["Hf", "1g", 0.5, 0, 0.5], ["Te", "2m", 0.2391, 0, 0.6932], ["Te", "2n", 0.2773, 0.5, 0.3005]]}}, "values": {"formation_energy_eV_per_atom": -1.138, "energy_above_hull_meV_per_atom": 4, "cohesive_energy_eV_per_atom": 3.68, "band_gap_eV": 0.69, "gap_is_direct": true, "least_direct_gap_eV": 0.69, "density_g_per_cm3": 5.14, "volume_Å3_per_atom": 31.94, "magnetic_order": "none", "formation_energy_with_spin_orbit_eV_per_atom": -1.131, "band_gap_with_spin_orbit_eV": 0.43, "least_direct_gap_with_spin_orbit_eV": 0.43, "dimensions_of_bonding": 3, "is_polar": false, "nearest_neighbours_Å": {"Hf–Te": 2.9, "Mg–Te": 2.95, "K–Te": 3.41}, "neighbours": {"K1": "6 Te (4 at 3.47 and 2 at 3.52 Å) [KTe₆ octahedron, angles 76 to 104°]", "K2": "6 Te (2 at 3.41 and 4 at 3.45 Å) [KTe₆ octahedron, angles 75 to 105°]", "Mg": "6 Te (4 at 2.95 and 2 at 3.02 Å) [MgTe₆ octahedron, angles 85 to 95°]", "Hf": "6 Te (2 at 2.90 and 4 at 2.93 Å) [HfTe₆ octahedron, angles 87 to 93°]", "Te1": "1 Hf at 2.90 Å, 2 Mg at 2.95 Å and 3 K (2 at 3.45 and 1 at 3.52 Å)", "Te2": "2 Hf at 2.93 Å, 1 Mg at 3.02 Å and 3 K (1 at 3.41 and 2 at 3.47 Å)"}, "lowest_mixture_of_other_formulas": [{"formula": "K2HfTe3", "space_group": "C2/m", "share_of_atoms": 0.5, "formation_energy_eV_per_atom": -1.176, "structure_is_from": "OQMD"}, {"formula": "K2Mg3Te4", "space_group": "Pnma", "share_of_atoms": 0.375, "formation_energy_eV_per_atom": -1.15, "structure_is_by_analogy": true}, {"formula": "HfTe2", "space_group": "P-3m1", "share_of_atoms": 0.125, "formation_energy_eV_per_atom": -0.981, "structure_is_from": "the Materials Project"}], "energy_above_that_mixture_meV_per_atom": 4}, "notes_on_the_results": {"notes": ["With a gap as narrow as this crystal's, r²SCAN+rVV10 can put the wrong valley lowest, as it does in Ge.", "Through its 6 Te, Mg shares edges with 2 Mg and 4 Hf. Through its 6 Te, Hf shares edges with 4 Mg and 2 Hf. That count leaves out K.", "No moments survive from a start with parallel spins.", "The band gap is direct, at Γ."], "on_the_method": {"known_error": "On compounds with a large volume per atom in our tests, it missed measured formation enthalpies by 0.06 eV per atom and volumes by 1.7% on average. Its competing phases and elements may have used any of our builds. Put on one zero, their energies agreed within 0.13 meV per atom in nine of ten, but about one magnetic run in fifty ended in another state."}}, "run_times": {"relaxation_and_ground_state": ["The learned potential PET-MAD, first guess at the structure, which DFT may not use (8 atoms): 23 s on 4 vCPUs (Intel Xeon).", "r²SCAN+rVV10 single point, 3 runs (8 atoms): from 8 s (50 k-points) to 15 s (160 k-points) on 4 vCPUs (Intel Xeon), summing to 37 s.", "r²SCAN+rVV10 single point (8 atoms, 192 k-points): 14 s on 16 vCPUs (Intel Xeon).", "r²SCAN+rVV10 relaxation (8 atoms, 72 k-points, 4 steps): 6 s on 16 vCPUs (Intel Xeon).", "r²SCAN+rVV10 single point with band energies (8 atoms, 96 k-points, bands at 168 k-points): 14 s on 16 vCPUs (Intel Xeon).", "r²SCAN+rVV10 single point with band energies (8 atoms, 96 k-points, bands at 38 k-points): 16 s on 4 vCPUs (Intel Xeon).", "r²SCAN+rVV10+SOC single point with band energies, 2 runs (8 atoms, 50 k-points): 12 s (with a search for the band edges over many further k-points) and 14 s (bands at 12 k-points) on 16 vCPUs (Intel Xeon).", "Together these used 21 vCPU-minutes."]}}